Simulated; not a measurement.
{"fragment": "CH3C(O)CC(CH3)O", "formula": "C5H6O2", "covered_by": "O*, 20 in the cell, or 11.4 a nm²", "face": "Mo(110)", "about": "Part of a network of reactions for the thermal atomic layer deposition of Mo on itself. The slab was cut from the crystal at rev-vdW-DF2's lattice (a = 3.149 Å), and is 6.7 Å thick, with its lowest 50% of atoms held. In rev-vdW-DF2's tests of this slab with Cl, CO and an adatom, a finer k-mesh than the energies' moved an energy of adsorption by up to 0.03 eV (1.5%), a wider cell (where the site was the same) by 0.02 eV (0.8%), and more held layers by 0.02 eV (0.9%), where the percentages are of those energies' mean size. ", "method": "Plane-wave PAW DFT in our DFT code. rev-vdW-DF2 made the structures and vibrations, from starts that learned potentials proposed, and r²SCAN+rVV10, optB88-vdW and RPBE are single points on those structures. optB88-vdW is close kin to rev-vdW-DF2, so their agreement shows little. RPBE has no dispersion, so it binds large fragments too weakly, to the slab and to each other. A star marks what is adsorbed. Energies are electronic, with no zero-point energy unless they say so. PET-MAD ran with D3 dispersion. The slab is Mo100, with its lowest 50 atoms held, in a cell of 1.75 nm² by 25 Å, with a dipole correction. Its k-mesh is 2×2 shifted for structures and 3×3 for energies, which are extrapolated from a Gaussian smearing of 0.2 eV. Each energy had a search for lower electronic states. rev-vdW-DF2's also tested for a magnet, and the other methods have spin only where it found one. In a bond or a structure the slab's atoms are marked (s) and the layer's (l), and z is from the slab's highest atom under the layer alone. Atoms count as bonded within 1.22 times the sum of their covalent radii plus 0.1 Å, and hollows of different stacking aren't told apart. Wavenumbers are with the slab held still, so by the reduced mass the stretch of a bond to one of its atoms is too low, by up to about half where that atom is much the lighter. The layer is held still too, so the stretch of a heavy atom's bond to one of its light atoms can be several times too low. The layer's copies are spectators, and whatever the equation names is added to them. Every structure has that same count, which stay whole on the slab but are arranged anew, and its energy is taken against the layer alone, as its own search arranged it, which needn't be the lowest way. What is added can squeeze the spectators into the rest of a small cell, which can cost more than on a wide face at this coverage. Only a metal atom that is added, bare or in a complex, may bond to spectators, and not if one of its ligands is their like. Any other bond to one counts as another species, and so as another step. Whether such a layer would form, or last at a process's temperature, isn't tested here.", "the_layer_alone_in_rev-vdW-DF2": {"copies_by_their_bonds": {"O to 3 Mo": 16, "O to 4 Mo": 4}}, "known_errors": ["Against 9 binding energies of H, O and small molecules on Ru, Rh and Ir, derived from measurements, the mean absolute error was 0.33 eV (29% of the mean size) in rev-vdW-DF2, 0.49 (43%) in r²SCAN+rVV10, 0.33 (29%) in optB88-vdW and 0.29 (25%) in RPBE. In rev-vdW-DF2, all of them were too strong. RPBE's error is mostly that of NH₃ and two alkanes, which it binds too weakly or not at all. In rev-vdW-DF2, 7 differences between them of over 0.2 eV (0.61 on average) were 25% off, and 100% had the right sign. So rev-vdW-DF2 missed our pass mark (0.2 eV and 25%, with differences under 50% off and 85% right in sign). Trends between faces are barely tested. No measured case had a halogen, a precursor or a large ligand, or was on Mo or a compound.", "That check is of clean faces. Among spectators only two values were checked, water's binding among O on Ru and CO's barrier to burning among O on Rh (with 0.44 of a layer, against the measured 0.5), and the mean absolute error was 0.18 eV (20% of the mean size) in rev-vdW-DF2, 0.33 (37%) in r²SCAN+rVV10, 0.18 (21%) in optB88-vdW and 0.27 (30%) in RPBE. These are too few for a pass.", "A lower arrangement may exist. A fragment that is no step's reactant has seldom had such a start.", "Of 161 random states and tops on covered faces, a search twice as long from another seed found one lower by over 0.1 eV for 29 (18%), by 1.12 eV at most, and only a higher one for 25. It found one for 1 of the 2 that had none.", "In 14 random cases with no spin in the narrower cells, VASP's r²SCAN+rVV10 gave the saddles' heights over their two ends within 0.008 eV of this program's on average (1.0% of their mean size), and 0.04 eV at worst."], "search": "The learned potential PET-MAD relaxed 73 starts, and then 32 changes to the lowest. Some were set aside, as it bonded to a spectator (13 starts); it broke up (7 starts). Another learned potential relaxed the lowest again. DFT relaxed 4 of the proposed structures.", "reaction": "5 CH4(g) + 2 H2O(g) → CH3C(O)CC(CH3)O* + 9 H2(g)", "its_energy_eV": {"covered": {"rev-vdW-DF2": 3.76, "r²SCAN+rVV10": 4.18, "optB88-vdW": 3.59, "RPBE": 6.39, "range": "2.80 eV, 63% of their mean size (0.59 eV without RPBE)", "signs": "agree"}, "clean": {"rev-vdW-DF2": 2.39, "r²SCAN+rVV10": 2.89, "optB88-vdW": 2.29, "RPBE": 4.81}}, "rise_from_the_clean_face_eV": {"rev-vdW-DF2": 1.37, "r²SCAN+rVV10": 1.29, "optB88-vdW": 1.3, "RPBE": 1.57, "range": "0.28 eV, 20% of their mean size (0.08 eV without RPBE)", "signs": "agree"}, "in_rev-vdW-DF2": {"bonded": "O to 2 Mo; C to 2 Mo; O to 1 Mo", "bonded_on_the_clean_face": "C to 1 Mo (×2); O to 2 Mo (×2); C to 2 Mo", "bonds_to_the_slab_Å": {"O6–Mo(s)": [2.18, 2.22], "C7–Mo(s)": [2.29, 2.3], "O13–Mo(s)": [2.15]}, "own_bonds_Å": {"C1–C5": 1.49, "C5–O6": 1.33, "C5–C7": 1.39, "C7–C8": 1.42, "C8–C9": 1.49, "C8–O13": 1.29}, "bader_charge_e": -0.89, "bader_charges_e": {"C1": 0.02, "C5": 0.61, "O6": -1.11, "C7": -0.38, "C8": 0.75, "C9": 0.01, "O13": -1.12}, "work_function_eV": {"the_layer_alone": 6.07, "with_it": 5.32}, "wavenumbers_cm-1": "83 87 112 127 150 190 225 227 258 278 307 456 484 547 573 597 612 817 954 982 991 1000 1016 1223 1268 1329 1339 1369 1395 1404 1417 1433 1477 2933 2941 2997 3005 3064 3071", "to_the_nearest_spectators_Å": ["O6–O(l) 2.57", "C7–O(l) 2.66", "O6–O(l) 2.68"], "structure_Å": "C1 0.00 0.00 3.63; H2 0.33 0.81 4.29; H3 0.04 -0.96 4.15; H4 -1.05 0.21 3.36; C5 0.82 0.01 2.39; O6 0.76 1.16 1.72; C7 1.48 -1.09 1.83; C8 1.90 -2.25 2.54; C9 2.54 -2.19 3.89; H10 2.21 -3.04 4.50; H11 2.38 -1.24 4.40; H12 3.63 -2.32 3.72; O13 1.93 -3.39 1.95; Mo(s) -0.66 1.63 0.07; Mo(s) 2.05 1.53 0.00; Mo(s) 0.18 -1.01 -0.06; Mo(s) 2.87 -1.01 0.03; Mo(s) 1.09 -3.52 -0.02; O(l) -0.45 3.35 1.12; O(l) 3.41 0.63 1.18; O(l) 2.42 3.18 1.15"}, "notes": ["Some of the clean face's values are from a cell of another width."], "run_times": ["a search for a fragment's layers with the learned potential PET-MAD (137 atoms): 3,365 s on 16 vCPUs (AMD EPYC).", "anneals by molecular dynamics, and relaxations with a learned potential, and not DFT (120 atoms): 127 s on one shared H100.", "relaxations with a learned potential, and not DFT, 2 runs (120 to 133 atoms): 2 to 3 s each on one shared H100.", "rev-vdW-DF2 relaxation of a slab in our DFT code, 8 runs (120 to 133 atoms): 97 to 1,149 s each on 16 vCPUs (AMD EPYC, Intel Xeon).", "rev-vdW-DF2 single point on a slab in our DFT code, with a search for lower electronic states, 3 runs (120 atoms): 42 to 709 s each on 16 vCPUs (AMD EPYC).", "a search for a fragment's poses with the learned potential PET-MAD (113 atoms): 942 s on 16 vCPUs (AMD EPYC).", "a search for a fragment's poses among spectators with the learned potential PET-MAD (133 atoms): 606 s on 16 vCPUs (AMD EPYC).", "r²SCAN+rVV10 single point on a slab in our DFT code, with a search for lower electronic states, 2 runs (120 to 133 atoms): 326 to 919 s each on 16 vCPUs (AMD EPYC, Intel Xeon).", "optB88-vdW single point on a slab in our DFT code, with a search for lower electronic states, 2 runs (120 to 133 atoms): 104 to 129 s each on 16 vCPUs (AMD EPYC).", "RPBE single point on a slab in our DFT code, with a search for lower electronic states, 2 runs (120 to 133 atoms): 114 to 280 s each on 16 vCPUs (AMD EPYC, Intel Xeon).", "a run of our DFT code that needed more memory (133 atoms): 339 s on 16 vCPUs (AMD EPYC).", "rev-vdW-DF2 single point on a slab in our DFT code, with a search for lower electronic states (133 atoms): 619 s on 32 vCPUs (Intel Xeon).", "rev-vdW-DF2 force constants of an adsorbate by finite differences in our DFT code, 3 runs (133 atoms): 1,397 to 1,876 s each on 16 vCPUs (AMD EPYC, Intel Xeon)."]}